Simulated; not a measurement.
{"formula": "Ca3Ga3Si2", "space_group": "Cmcm", "property": "Bader charges", "method": {"name": "r²SCAN, with Bader's analysis of the density", "program": "our DFT code", "known_error": "In our tests on over 100 crystals, our DFT code's and VASP's mean charges of an element differed by 0.01 e in the median, and by about 0.3 e at most, in perchlorates, where our DFT code's match a calculation with all the electrons."}, "notes": ["Sites are numbered by element in the order of the structure's list, and are given only where an element's atoms differ by 0.05 e or more.", "A Bader charge is not an oxidation state: in a salt it's usually smaller, and in an alloy it also counts how the atoms share the space.", "Our own script averages the atoms' charges, and gives any maximum of the density on a bond between two like atoms of a non-metal or metalloid to those atoms.", "Electrons between the atoms, as in an electride, count as an atom's unless the density has a maximum there."], "values": {"mean_charges_e": {"Ca": 1.37, "Ga": -0.65, "Si": -1.09}, "charges_of_unlike_sites_e": {"Ga1": -0.84, "Ga2": -0.55}, "mean_basin_volumes_Å3": {"Ca": 14.9, "Ga": 26.6, "Si": 28.3}}, "structure": {"cell": {"a": 4.055, "b": 11.381, "c": 15.704}, "sites": [["Ca", "4c", 0, 0.0502, 0.25], ["Ca", "8f", 0, 0.3476, 0.093], ["Ga", "4c", 0, 0.7771, 0.25], ["Ga", "8f", 0, 0.0697, 0.0562], ["Si", "8f", 0, 0.3557, 0.6192]], "relaxed_in": "r²SCAN", "starting_structure": "a calculated one from the Alexandria database"}, "ground_state": {"method": "r²SCAN", "program": "our DFT code", "energy_above_hull_meV_per_atom": 39, "magnetic_order": "none"}, "run_times": {"this_property": ["Our DFT code, r²SCAN single point with Bader charges (16 atoms, 288 k-points): 20 s on 16 vCPUs (AMD EPYC)."]}}